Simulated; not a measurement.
{"formula": "Mn5Si3O12", "space_group": "I4_1/a", "property": "a first look at the mean thermal expansion and, from orthorhombic up, each axis's", "method": {"name": "quasi-harmonic phonons in a learned potential, starting from the crystal as relaxed in r²SCAN+U (U = 1.7 eV on Mn)", "program": "the learned potential PET-OMat", "settings": {"potential": "PET-OMat"}, "run_in": "PET-OMat", "by_quantity": ["bulk modulus: PET-OMat, Reuss's bound at 300 K, on a structure that the potential relaxed and DFT didn't", "Grüneisen parameter: PET-OMat, quasi-harmonic to first order, on a structure that the potential relaxed and DFT didn't, at 300 K", "heat capacity: PET-OMat, quasi-harmonic to first order, at constant pressure, on a structure that the potential relaxed and DFT didn't, at 300 K", "linear thermal expansion: PET-OMat, quasi-harmonic to first order, on a structure that the potential relaxed and DFT didn't, at 300 K; a mean over directions"], "in_general": "The potential, not DFT, relaxes the crystal, whose phonons are calculated with it pulled and pushed. Grüneisen's relation gives the expansion, at the volume of 0 K. A potential's phonons can change erratically with strain. Which axis expands most is often wrong. The potential gives the forces and stresses. Our own scripts relax the crystal and take its compliance and force constants by finite differences, phonopy interpolates those, and the scripts sum over the modes.", "caveats": ["This first-order formula was chosen here over the full quasi-harmonic one because it matched measured expansions better, and this crystal may have been among those compared."]}, "caution": "Some of these results are doubtful; see the notes after them.", "structure": {"origin_choice": 2, "cell": {"a": 11.811, "c": 11.895}, "sites": [["Mn", "8c", 0, 0, 0], ["Mn", "8d", 0, 0, 0.5], ["Mn", "8e", 0, 0.25, 0.3722], ["Mn", "16f", 0.126, 0.0019, 0.7512], ["Si", "4a", 0, 0.25, 0.125], ["Si", "4b", 0, 0.25, 0.625], ["Si", "16f", 0.1244, 0.4956, 0.7598], ["O", "16f", 0.035, 0.0495, 0.33], ["O", "16f", 0.0362, 0.4421, 0.8535], ["O", "16f", 0.0466, 0.153, 0.0385], ["O", "16f", 0.0532, 0.3426, 0.5354], ["O", "16f", 0.1485, 0.0409, 0.5444], ["O", "16f", 0.1677, 0.4676, 0.0624]], "relaxed_in": "r²SCAN+U (U = 1.7 eV on Mn)", "starting_structure": "a measured one from the Crystallography Open Database"}, "values": {"mean_linear_thermal_expansion_at_300_K_by_a_learned_potential_in_10⁻⁶/K": 12.0, "mean_linear_thermal_expansion_from_300_to_1000_K_by_a_learned_potential_in_10⁻⁶/K": null, "mean_Grüneisen_parameter_at_300_K_by_a_learned_potential": 1.75, "thermal_pressure_coefficient_at_300_K_by_a_learned_potential_in_MPa/K": 4.88, "Reuss_bulk_modulus_at_300_K_by_a_learned_potential_in_GPa": "133.7 (and 136.9 at 0 K without vibrations)", "heat_capacity_at_constant_pressure_at_300_K_by_a_learned_potential_in_J/(K·mol_of_atoms)": 18.5, "thermal_expansion_along_a_at_300_K_by_a_learned_potential_in_10⁻⁶/K": 18.3, "thermal_expansion_along_b_at_300_K_by_a_learned_potential_in_10⁻⁶/K": 18.3, "thermal_expansion_along_c_at_300_K_by_a_learned_potential_in_10⁻⁶/K": -0.5}, "notes_on_the_results": {"notes": ["Thermal expansion, quasi-harmonic to first order, in the learned potential PET-OMat, which learned PBE. The potential itself relaxed the crystal, to 10.72 Å³ per atom, and every value here is for that structure, which DFT didn't relax. The phonons are on a dense mesh, with the crystal pulled and pushed a little. The axes are those of its cell in I4_1/a, with a = 11.95 and c = 12.02 Å. The values along them are very unsure: the length of our pulls alone can part two equivalent directions by 10 × 10⁻⁶/K, as it did when hcp Zr was treated as orthorhombic. It leaves out electrons, spins, defects, melting and other changes of phase, and any anharmonicity beyond the modes' shift with strain. PET-OMat learned the oxides and fluorides of Mn with a Hubbard U. PET-OMat takes no spins as input, and learned mostly from parallel ones.", "At 300 K the mean linear coefficient is 12.0 × 10⁻⁶/K: 18.3 across c and −0.5 along c. The mean coefficient is 6.9 at 100 K, 10.4 at 200 K, 12.9 at 400 K, 13.4 at 500 K and 13.9 at 700 K. By 1000 K its length along an axis has changed by over 1.7%, beyond which this first-order theory isn't trusted. At face value, and if the crystal stays solid, it gives an average of 13.6 from 300 to 1000 K, which isn't counted as a result. The modes and the stiffness are kept as at 0 K, so a real crystal's coefficient usually rises further when hot.", "At 300 K the coefficient is the mean Grüneisen parameter, 1.75, times the heat capacity, 2.78 J/(K cm³), over three times the bulk modulus, 135.1 GPa by Reuss's bound, all at the volume that zero-point motion gives at 0 K. The first two multiply to the thermal pressure coefficient, by which the pressure rises at fixed volume: 4.88 MPa/K.", "The lowest third of the modes, at 156 cm⁻¹ on average and with 55% of their kinetic energy on Mn, have a Grüneisen parameter of 2.57, and add 7.7 × 10⁻⁶/K to the mean coefficient. For the middle third (340 cm⁻¹, 74% on O) those are 1.28 and 3.2, and for the highest (704 cm⁻¹, 70% on O) 0.83 and 1.1.", "If the cell were held, the thermal pressure would grow by 5.71 across c and 3.40 along c, in MPa/K. The compliances that turn that into strain, at the volume of 0 K, are S₁₁ + S₁₂ = 4.45, S₁₃ = −2.07 and S₃₃ = 6.81 per TPa.", "Zero-point motion changes the static crystal's volume by +0.90%, and warming to 300 K by a further +0.71%. That takes the bulk modulus from the static crystal's 136.9 GPa to 133.7. The heat capacity at 300 K is 18.1 J/(K·mol of atoms) at constant volume, and 18.5 at constant pressure."], "on_the_method": {"caveats": ["The phonons are on a dense mesh, with the crystal pulled and pushed a little. The axes are those of its cell in I4_1/a, with a = 11.95 and c = 12.02 Å. The values along them are very unsure: the length of our pulls alone can part two equivalent directions by 10 × 10⁻⁶/K, as it did when hcp Zr was treated as orthorhombic. It leaves out electrons, spins, defects, melting and other changes of phase, and any anharmonicity beyond the modes' shift with strain."]}}, "run_times": {"this_calculation": ["The learned potential PET-OMat, relaxation (80 atoms): 18 s on 4 vCPUs (Intel Xeon).", "The learned potential PET-OMat, relaxation, and quasi-harmonic phonons in supercells (80-atom unit cell): 6.2 min on 16 vCPUs (AMD EPYC).", "Together these used 1.7 vCPU-hours."]}}